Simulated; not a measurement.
{"formula": "MnSnTeO6", "space_group": "P321", "property": "magnetic ground state among collinear orders", "method": {"name": "r²SCAN+U (U = 1.7 eV on Mn)", "program": "dft", "known_error": "On oxides and halides with a U in our tests, it told rightly whether a magnet has a net moment or is an antiferromagnet in 158 of 184, missed measured ordered moments by 0.3 μB on average, and gave an order to 10 of 11 that really have none. Its competing phases and elements may have used one too. Put on one zero, their energies agreed within 0.13 meV per atom in nine of ten, but about one magnetic run in fifty ended in another state."}, "notes": ["The moments are spins alone, and a site's is that within a sphere whose radius is about 0.4 of its atom's shortest bond.", "The values with spin–orbit coupling rest on a further run, with no atom moved and the spins started along c. All the others leave it out.", "In our tests on oxides of divalent Mn or Ni, the gap in r²SCAN with a U was mostly too narrow, by up to 1.8 eV."], "caution": "Some of these results are doubtful; see the notes after them.", "structure": {"cell": {"a": 8.827, "c": 4.809}, "sites": [["Mn", "3e", 0.3722, 0, 0], ["Sn", "3f", 0.7006, 0, 0.5], ["Te", "1a", 0, 0, 0], ["Te", "2d", "1/3", "2/3", 0.4913], ["O", "6g", 0.0951, 0.2073, 0.2249], ["O", "6g", 0.1254, 0.5908, 0.2712], ["O", "6g", 0.2243, 0.4548, 0.7144]], "relaxed_in": "r²SCAN+U (U = 1.7 eV on Mn)", "starting_structure": "a calculated one from the Open Quantum Materials Database"}, "values": {"magnetic_order": "ferrimagnetic", "kind_of_order_is_decided_in_this_method": false, "net_moment_μB_per_formula_unit": 1.67, "magnetisation_T": 0.18, "site_moments_μB": {"Mn": [4.23, -4.23]}, "with_spin_orbit": {"sizes_of_spin_moments_μB": {"Mn": 4.23}, "net_spin_moment_μB_per_formula_unit": 1.67}, "without_it_on_the_same_k_points": {"sizes_of_spin_moments_μB": {"Mn": 4.23}, "net_spin_moment_μB_per_formula_unit": 1.67}, "list_of_orders": [{"order": "spins opposed in all of the Mn–Mn pairs at 4.81 Å, none at 4.83 Å and none at 5.69 Å", "energy_meV_per_magnetic_atom": -4.7}, {"order": "spins opposed in all of the Mn–Mn pairs at 4.81 Å, 1/3 at 4.83 Å and 2/3 at 5.69 Å", "energy_meV_per_magnetic_atom": -4.2}, {"order": "the ground state's order (spins opposed in none of the Mn–Mn pairs at 4.81 Å, 2/3 at 4.83 Å and 2/3 at 5.69 Å)", "energy_meV_per_magnetic_atom": -4.2}, {"order": "spins opposed in none of the Mn–Mn pairs at 4.81 Å, 2/3 at 4.83 Å and none at 5.69 Å", "energy_meV_per_magnetic_atom": -3.8}, {"order": "parallel spins", "energy_meV_per_magnetic_atom": 0}]}, "measured": ["Measured: saturation moment per atom 0.5444 μB (chiral trigonal, MnSb2O6 type, powder, 2.5 K, pulsed-field magnetisation)."], "ground_state": {"method": "r²SCAN+U", "program": "dft", "energy_above_hull_meV_per_atom": 0}, "notes_on_the_results": {"notes": ["By their coarse meshes of k-points, the list's energies can be several meV off.", "The magnetic order is undecided, since the lowest states are too close to rank with confidence. One of them has opposed spins and no net moment, and the values are for another. Spins are parallel out to 4.81 Å, and opposed in 2/3 of the Mn–Mn pairs at 4.83 Å and in 2/3 at 5.69 Å.", "No state is clearly lower than this one, of those found from eight collinear starts. The list's distances and energies, per Mn, are from rougher runs with fewer k-points, on the structure relaxed from parallel spins. With the full k-points, and relaxed only where that promised a gain, this state lies 4.1 meV per Mn below parallel spins. Relaxing this order promised next to no gain, so its structure is the one to which the parallel start relaxed. The gap depends on the order: in r²SCAN+U and on the same k-points, another state, with opposed spins and no net moment, has a gap that is 0.23 eV wider. The list leaves out further states, from −3.3 up."]}}